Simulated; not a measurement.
{"formula": "C11H6AgNO4", "space_group": "P-1", "property": "refractive index and optical absorption", "method": {"name": "r²SCAN+rVV10 by independent particles, moved to HSE06's gap, without excitons, local fields, phonons or spin–orbit coupling", "program": "dft", "known_error": "In our tests on 54 crystals with direct gaps over 1.2 eV, it missed the refractive index measured below the gap by 3% on average, while Abbe numbers were about a quarter too high, and absorption near the edge was often only half the measured."}, "notes": ["Local fields would lower the index and the absorption most for light polarised perpendicular to its chains.", "The onsets share the error of HSE06's gap. In our tests on 80 compounds of Cu or Ag, HSE06 missed the measured gap by 0.35 eV on average, and was usually too narrow.", "Coordinates of k are in the reciprocal axes of the conventional cell.", "The remaining notes are on the crystal's structure and ground state.", "r²SCAN+rVV10 puts Cu's and Ag's filled d levels too high, so such a compound's gap is typically 0.6 to 1.1 eV too narrow, and can close."], "values": {"refractive_index_at_long_wavelengths": 1.93, "electronic_permittivity": 3.73, "refractive_index_at_589_nm": 2.02, "refractive_index_at_589_nm_by_polarisation": {"at 25° from a": 1.68, "at 32° from b": 2.03, "at 26° from c": 2.29}, "birefringence_at_long_wavelengths": 0.505, "birefringence_at_589_nm": 0.609, "abbe_number": 14, "onset_of_direct_absorption_at_1_per_μm_eV": 3.47, "onset_above_band_gap_eV": 0.07, "onset_of_direct_absorption_at_10_per_μm_eV": 3.58, "direct_absorption_at_589_nm_per_μm": 0, "efficiency_of_an_ideal_solar_cell_0.5_μm_thick_by_direct_absorption_percent": 1.4}, "structure": {"cell": {"a": 6.392, "b": 8.784, "c": 9.146, "alpha": 78.32, "beta": 73.16, "gamma": 67.46}, "sites": [["Ag", "2i", 0.1298, 0.3946, 0.2893], ["C", "2i", 0.0167, 0.7416, 0.3906], ["C", "2i", 0.1315, 0.7547, 0.2212], ["C", "2i", 0.1981, 0.0185, 0.2342], ["C", "2i", 0.2007, 0.8919, 0.1474], ["C", "2i", 0.2386, 0.6419, 0.9905], ["C", "2i", 0.2649, 0.5116, 0.9111], ["C", "2i", 0.2813, 0.9041, 0.9902], ["C", "2i", 0.3029, 0.7791, 0.907], ["C", "2i", 0.3474, 0.5192, 0.7542], ["C", "2i", 0.3889, 0.7832, 0.7456], ["C", "2i", 0.4095, 0.6556, 0.6706], ["O", "2i", 0.1208, 0.6205, 0.4726], ["O", "2i", 0.1789, 0.1488, 0.5671], ["O", "2i", 0.1869, 0.1588, 0.173], ["O", "2i", 0.2205, 0.9625, 0.3747], ["N", "2i", 0.1522, 0.6343, 0.1458], ["H", "2i", 0.206, 0.0511, 0.4387], ["H", "2i", 0.2194, 0.4061, 0.976], ["H", "2i", 0.3301, 1.0102, 0.9312], ["H", "2i", 0.3698, 0.4179, 0.6937], ["H", "2i", 0.4282, 0.8911, 0.6821], ["H", "2i", 0.4705, 0.6604, 0.5471]], "relaxed_in": "r²SCAN+rVV10", "starting_structure": "a measured one from the Crystallography Open Database"}, "ground_state": {"method": "r²SCAN+rVV10", "program": "dft", "energy_above_hull_meV_per_atom": 232, "magnetic_order": "none"}, "notes_on_the_results": {"notes": ["Every transition is moved up by 1.01 eV, which makes the least direct gap 3.46 eV, as in HSE06. The band gap in HSE06 is 3.40 eV, and without phonons nothing is absorbed between the two.", "The transition across r²SCAN+rVV10's least direct gap, at a point near k = (−0.28, 0.13, 0.1), is weak: its Kane energy 2|p|²/m is 0.04 eV, as a mean over polarisations. The first transition at that point whose mean Kane energy is 1 eV or more lies 1.27 eV higher.", "Some polarisation reaches 1 per μm at 3.46 eV, and at 3.57 eV all of them do, a spread of 0.11 eV. The first polarisation lies at 10° from c and the last nearly perpendicular to the bc plane, 80° apart.", "Up to 10 eV, the mean ε₂, smoothed, has peaks of 1.8 at 3.7 eV, 4.9 at 4.6 eV, 1.6 at 6.9 eV and 2.2 at 8.6 eV."]}, "run_times": {"this_property": ["HSE06 single point with band energies (46 atoms, 24 k-points, bands at 7 k-points): 41 s on 32 vCPUs (AMD EPYC).", "r²SCAN+rVV10 single point with independent-particle optics, 2 runs (46 atoms, 60 k-points): 39 s (1 k-point for the optics, 60 empty bands) and 11 min (111 empty bands) on 16 vCPUs (AMD EPYC).", "Together these used 3.4 vCPU-hours."]}}